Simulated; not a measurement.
{"property": "adsorption energy", "adsorbate": "Co(CO)3(NO)", "adsorbate_name": "tricarbonyl(nitrosyl)cobalt", "adsorbate_formula": "C3CoNO4", "surface": "bare monoclinic HfO₂(-111)", "series": ["Adsorption of compounds of Co on bare monoclinic HfO₂(-111), changing the ligands", "Adsorption of Co(CO)3(NO) on bare oxides, changing the oxide", "Adsorption of Co(CO)3(NO) on monoclinic HfO₂(-111), changing how the surface is ended"], "definition": "The energy of the slab with one adsorbate, less those of the relaxed clean slab and the free adsorbate, so that a negative one means binding. It has no zero-point, thermal or spin–orbit term.", "method": "Plane-wave PAW DFT, with a dipole correction and Gaussian smearing of 0.01 eV, extrapolated to none. r²SCAN+rVV10 relaxed the slabs at a cutoff of 570 eV with the Γ point. rev-vdW-DF2, RPBE-D3, HSE06-D3 and ωB97M-V are self-consistent single points on those structures, at 510 eV (570 for ωB97M-V). D3 is the dftd3 library's, with zero damping for RPBE and Becke–Johnson damping for HSE06. The free adsorbate is in a box, at Γ, relaxed from a conformer that the learned potential OrbMol chose. The DFT code's cutoffs are the middle of a smooth edge, and its single points have its search for lower electronic states. The slab's runs have no spin, and that with the adsorbate was tested for a magnetic state.", "slab": "The slab was cut from the bulk crystal, with 3 trilayers, of which the lowest is held. Its back is bare and relaxed. Its cell has 72 O and 36 Hf, and one adsorbate on one side, which is 0.76 per nm².", "search": "The learned potential PET-MAD with D3 and another learned potential proposed poses from 240 starts and 48 further moves. DFT took a few steps in 10 trials, and went on to relax 4. The search was for the whole molecule, and didn't look for its reactions, whose products may lie much lower. Starts were put in contact, so a barrier may lie between the gas and a structure here.", "known_errors": "Against 25 measured energies of small molecules on bare MgO, TiO₂ and ZnO, r²SCAN+rVV10 passed our check. It missed them by 0.12 eV on average (20% of their mean), always binding too strongly, and changes between like cases by 0.08 eV (23%). The other methods' errors in the energies were 9% in rev-vdW-DF2, 17% in RPBE-D3, 24% in HSE06-D3 and 19% in ωB97M-V. None of those adsorbates had Co, so this case counts as unchecked. In 76 adsorptions of molecules on silicon and, less often, its oxide and nitride, mostly weak ones, the mean differences from our values corrected to CCSD(T) were 8% (0.05 eV) for r²SCAN+rVV10, 10% for rev-vdW-DF2, 12% for ωB97M-V, 15% for RPBE-D3 and 17% for HSE06-D3. In 70 random cases, two searches that were at least as thorough as this one differed by over 0.05 eV in five (by up to 1.2 eV, or about 50%), and in a sixth only one of them found a minimum with the molecule whole. So a lower structure is missed in a few per cent or more. In 25 cases, 1.3 to 2 times the area moved the energy by 0.02 eV on average (1%), and 0.19 at most. In 27 cases on nine crystalline faces, a slab half as thick again moved it by 0.01 eV on average (1%) and 0.08 at most, but on rutile TiO₂(110) the thickness moved it by up to 0.3 eV (12%).", "adsorption_energy_eV": {"r²SCAN+rVV10": -1.47, "rev-vdW-DF2": -1.01, "RPBE-D3": -0.58, "HSE06-D3": -1.58, "ωB97M-V": -1.5}, "agreement": "The 5 functionals agree on the sign. They span 1.00 eV, or 68% of r²SCAN+rVV10's value.", "log10_of_the_desorption_rate_per_s": {"about": "Only an estimate, which takes the binding energy for the barrier. Its prefactor of 1e16 per second is assumed, and could be off by two or three powers of ten. Each 0.1 eV of error in the energy is about another, and r²SCAN+rVV10 mostly binds too strongly, so the true rate is probably higher, and may lie outside the range. A reaction may come first.", "150 °C": {"r²SCAN+rVV10": -2, "range_over_the_functionals": [-3, 9]}, "300 °C": {"r²SCAN+rVV10": 3, "range_over_the_functionals": [2, 11]}}, "in_r²SCAN+rVV10": {"geometry": {"about": "A bond here is a distance within 0.4 Å of the sum of two covalent radii, or 0.3 Å with H.", "binding": "2 of its O are each bonded to 1 Hf of the surface; 1 of its C is bonded to 1 O of the surface.", "bonds_to_the_surface": {"adsorbate O (which had bonds to 1 C) to surface Hf (which had bonds to 6 O)": {"ang": [2.16], "bond_index_ICOBI": [0.48]}, "adsorbate O (which had bonds to 1 N) to surface Hf (which had bonds to 6 O)": {"ang": [2.25], "bond_index_ICOBI": [0.36]}, "adsorbate C (which had bonds to 1 Co and 1 O) to surface O (which had bonds to 2 Hf)": {"ang": [1.33], "bond_index_ICOBI": [1.16]}}, "height_of_its_lowest_O_over_the_outermost_O_ang": 0.79, "its_most_changed_bonds_free_and_adsorbed_ang": {"C–O": [[1.141, 1.273], [1.141, 1.144], [1.141, 1.141]], "Co–C": [[1.782, 1.887], [1.782, 1.77], [1.782, 1.773]], "N–O": [[1.151, 1.217]]}, "angles_free_and_adsorbed_deg": {"at its bonded C": [[179.0], [125.8]]}, "largest_move_in_the_slab_but_for_H_ang": {"O": 0.22}, "shortest_distance_to_its_periodic_images_ang": 7.15}, "parts_of_the_energy_eV": {"straining_the_slab": 1.8, "straining_the_adsorbate": 1.85, "joining_the_two_in_those_shapes": -5.12}, "rVV10's_term_within_the_whole_eV": -0.54, "bader_charges_e": {"net_on_the_adsorbate's_atoms": -0.18, "at_its_closest_bonds_before_and_after": {"adsorbate O (which had bonds to 1 C)": [-1.18, -1.24], "adsorbate O (which had bonds to 1 N)": [-0.41, -0.65], "surface Hf (which had bonds to 6 O)": [2.69, 2.73], "adsorbate C (which had bonds to 1 Co and 1 O)": [1.01, 1.35]}}, "dipole_of_the_free_adsorbate_debye": 0.54, "shift_of_the_vacuum_level_on_adsorption_eV": 0.43, "other_relaxed_structures": [{"binding": "3 of its O are each bonded to 1 Hf of the surface; 1 of its C is bonded to 1 O of the surface.", "closest_bonds": ["adsorbate O (which had bonds to 1 C) to surface Hf (which had bonds to 6 O), 2.23 Å", "adsorbate C (which had bonds to 1 Co and 1 O) to surface O (which had bonds to 2 Hf), 1.33 Å"], "energy_from_the_same_zero_eV": -1.42}, {"binding": "2 of its O are each bonded to 1 Hf of the surface; 1 of its C is bonded to 1 O of the surface; its Co is bonded to 1 Hf of the surface; its N is bonded to 1 Hf of the surface.", "closest_bonds": ["adsorbate O (which had bonds to 1 C) to surface Hf (which had bonds to 6 O), 2.24 Å", "adsorbate C (which had bonds to 1 Co and 1 O) to surface O (which had bonds to 2 Hf), 1.33 Å"], "energy_from_the_same_zero_eV": -1.31}], "structure": {"about": "In Å, from the slab's nearest atom, with z along the outward normal.", "cell_ang": [[11.87, 0.0, 0.0], [-4.945, 11.033, 0.0], [0.0, 0.0, 30.0]], "adsorbate": ["Co -0.77 -1.77 2.06", "C -0.46 -0.95 3.60", "O -0.22 -0.41 4.57", "C -0.81 -0.19 1.04", "O -1.68 0.73 1.12", "C -2.53 -1.92 2.18", "O -3.67 -2.00 2.21", "N 0.21 -2.86 1.38", "O 0.98 -3.53 0.72"], "nearest_atoms_of_the_slab": ["O 0.00 0.00 0.00", "Hf -1.76 1.12 -1.00", "Hf 0.90 -4.12 -1.45", "O 2.89 -4.58 -0.77", "O -2.83 -0.87 -0.78", "O -0.27 -2.30 -1.45", "O -1.04 -4.65 -1.09", "O -2.80 2.95 -0.60", "O -0.34 2.65 -1.02", "O 2.12 -2.57 -2.26", "Hf 1.05 -0.77 -1.69", "O 2.82 -0.78 -0.59", "Hf 4.00 -2.68 -1.00", "O -0.67 0.27 -2.54", "Hf -2.26 -2.90 -1.29", "O -3.45 -4.45 -0.56", "O 1.30 -6.10 -2.04", "O -3.49 1.14 -2.25", "O -6.36 -3.55 -0.11"]}}, "orbital_levels_from_the_vacuum_eV": {"about": "A thin slab's edges differ from a thick crystal's, and may be those of either face. An empty level within 1.2 eV of the vacuum is left out.", "r²SCAN+rVV10": {"clean_slab_over_the_whole_zone": {"highest_filled": -6.84, "lowest_empty": -2.36}, "free_adsorbate": {"highest_filled": -6.6, "lowest_empty": -3.25}, "clean_slab_on_the_mesh": {"highest_filled": -6.86, "lowest_empty": -2.3}, "with_the_adsorbate_on_the_mesh": {"highest_filled": -6.14, "lowest_empty": -3.55, "shares_of_those_on_the_adsorbate": [0.92, 0.92]}}, "HSE06": {"clean_slab_over_the_whole_zone": {"highest_filled": -7.52, "lowest_empty": -1.91}, "free_adsorbate": {"highest_filled": -7.08, "lowest_empty": -2.65}, "with_the_adsorbate_on_the_mesh": {"highest_filled": -6.52, "lowest_empty": -2.85, "shares_of_those_on_the_adsorbate": [0.91, 0.88]}}}, "runs_below": "They are those on the slab with its adsorbate, and any that ran out of memory. The references' had like inputs, and are left out with their warnings. The first steps were stopped after six on purpose, which the DFT code can call a failure.", "run_times": ["relaxations with a learned potential, and not DFT (117 atoms): 38 s on one shared H100.", "search for poses with the learned potential PET-MAD-S 1.6.0 and D3 (117 atoms): 1,486 s on 16 vCPUs (AMD EPYC).", "r²SCAN+rVV10 first steps from several poses in the DFT code, 3 runs (117 atoms): 382 to 617 s each on 8 vCPUs (AMD EPYC, Intel Xeon).", "r²SCAN+rVV10 relaxation, 4 runs (117 atoms): 279 to 506 s each on 8 vCPUs (AMD EPYC, Intel Xeon).", "run in the DFT code that needed more memory, 4 runs: 372 to 1,707 s each on 8 vCPUs (AMD EPYC, Intel Xeon).", "r²SCAN+rVV10 single point, 3 runs (117 atoms): 406 to 465 s each on 16 vCPUs (AMD EPYC).", "rev-vdW-DF2 and RPBE single points (117 atoms): 181 s on 8 vCPUs (Intel Xeon).", "HSE06 single point (117 atoms): 2,658 s on 8 vCPUs (Intel Xeon).", "ωB97M-V single point (117 atoms): 3,555 s on 16 vCPUs (AMD EPYC)."]}